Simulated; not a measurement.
{"formula": "SrAl2O4", "space_group": "P2_1", "property": "band gap's change with temperature", "method": {"name": "the non-adiabatic theory of Allen, Heine and Cardona, with r²SCAN's electrons and harmonic phonons from displaced atoms in a supercell, and a learned potential's thermal expansion", "program": "VASP 6.6.1, with our DFT code for the Born charges, the electronic permittivity and the expansion's effect on the gap; UPET 0.3.1 for the learned potentials; phonopy 4.13.0 to test the phonons; and our own scripts for the force constants, the longest polar waves, Fröhlich's estimate and the expansion", "known_error": "In our tests on tetrahedral group IV, III–V and II–VI semiconductors, 12 slopes near 300 K were typically 12% off measurement, mostly too gentle, and 15 zero-point shifts 40% off (most against the values in Miglio et al., arXiv:2011.12765), mostly too large in size, but other crystals may err far more: in LiH the method missed nearly all of the gap's measured fall from 0 to 300 K."}, "notes": ["Each shift, and each change of the cell, is from the static crystal, whose atoms are at rest. A band edge's shift is positive upward in energy. The edges' wave vectors are the ground state's, and a real or warm crystal may order its valleys otherwise. Excitons, spin–orbit coupling and the phonons' anharmonicity are left out.", "The thermal expansion is by the quasi-harmonic approximation to first order, in the learned potential PET-OMAD, on a structure that the potential relaxed and DFT didn't. Its strains are put on the cell that is given, and DFT gives their effect on the gap.", "Such potentials' expansions are typically 10 to 20% off measurement, and sometimes far more, and they often err on which axis expands more.", "The phonons were calculated in one supercell, of 56 atoms and with one wave vector for its electrons, and interpolated to a mesh of 16×8×10, with a correction for longer polar waves.", "A broadening of the levels by 20 meV leaves the polar phonons' part of the slope unsure by about 20%, and usually too steep.", "The interpolation has the atoms' dipoles but not their quadrupoles, which overstates the piezoelectric coupling to sound, and can steepen the gap's fall by a few hundredths of a meV/K.", "Fröhlich's binding, αħω, is what the field of the polar phonons alone would give a carrier at its band edge, and is only for comparison. Its mass is the square of the mean of √m over directions and over the edge's bands, a polar phonon's energy from the edge.", "A band edge's k is in the reciprocal vectors of the cell that is given.", "The gap at 300 K is the ground state's gap plus the shift, so it has that gap's error.", "The remaining notes are on the crystal's structure and ground state.", "The gap in r²SCAN is typically 20 to 30% too narrow, by our tests."], "caution": "Some of these results are doubtful; see the notes after them.", "values": {"slope_at_300_K_meV_per_K": -1.32, "zero_point_shift_meV": -673, "shift_at_300_K_meV": -913, "change_from_0_to_300_K_meV": -240, "band_gap_at_300_K_in_r²SCAN_eV": 4.01, "by_vibrations_at_a_fixed_lattice": {"slope_at_300_K_meV_per_K": -1.17, "zero_point_shift_meV": -626, "shift_at_300_K_meV": -839}, "by_thermal_expansion": {"slope_at_300_K_meV_per_K": -0.14, "zero_point_shift_meV": -47, "shift_at_300_K_meV": -74}, "valence_edge_at_a_fixed_lattice": {"at": "the zone-boundary point k = (0.5, 0, 0)", "slope_at_300_K_meV_per_K": 0.79, "zero_point_shift_meV": 425, "shift_at_300_K_meV": 571}, "conduction_edge_at_a_fixed_lattice": {"at": "Γ", "slope_at_300_K_meV_per_K": -0.38, "zero_point_shift_meV": -201, "shift_at_300_K_meV": -268}, "frohlich_coupling": {"hole": 9.3, "electron": 2.9}, "frohlich_binding_meV": {"hole": 471, "electron": 146}, "frohlich_mass_m_e": {"hole": 4.5, "electron": 0.43}, "mean_electronic_permittivity": 2.8, "mean_static_permittivity": 8.7, "mean_polar_phonon_meV": 51, "mean_phonon_meV": 53, "rms_displacement_along_one_axis_pm": {"O": {"0 K": 5.9, "300 K": 9.5}, "Al": {"0 K": 4.3, "300 K": 7.1}, "Sr": {"0 K": 4.2, "300 K": 8.9}}, "volume_change_in_a_learned_potential_percent": {"0 K": 0.81, "300 K": 1.3}, "axes_change_at_300_K_in_a_learned_potential_percent": {"a": 0.32, "b": 0.44, "c": 0.52}}, "measured": ["Measured: optical gap 6.5 eV (onset of fundamental absorption in VUV spectra)."], "structure": {"cell": {"a": 5.163, "b": 8.809, "c": 8.446, "beta": 93.5}, "sites": [["Sr", "2a", 0.1991, 0, 0.0302], ["Sr", "2a", 0.2515, 0.993, 0.4898], ["Al", "2a", 0.2001, 0.3229, 0.3199], ["Al", "2a", 0.2224, 0.3247, 0.7081], ["Al", "2a", 0.2711, 0.6547, 0.2001], ["Al", "2a", 0.2882, 0.6619, 0.8099], ["O", "2a", 0.0626, 0.1983, 0.8284], ["O", "2a", 0.0977, 0.8275, 0.7941], ["O", "2a", 0.1015, 0.5092, 0.7323], ["O", "2a", 0.1182, 0.275, 0.513], ["O", "2a", 0.344, 0.5027, 0.3283], ["O", "2a", 0.3537, 0.6064, 0.0082], ["O", "2a", 0.4085, 0.1769, 0.2686], ["O", "2a", 0.4367, 0.8218, 0.264]], "relaxed_in": "r²SCAN", "starting_structure": "a measured one from the Crystallography Open Database"}, "ground_state": {"method": "r²SCAN", "program": "our DFT code", "energy_above_hull_meV_per_atom": 0, "band_gap_eV": 4.92, "magnetic_order": "none"}, "notes_on_the_results": {"notes": ["A second learned potential, PET-OMat, gives its own expansion, likewise of a structure that it relaxed, which moves the gap by −45 meV at 0 K and −74 meV at 300 K, with a slope of −0.146 meV/K.", "Halving that mesh moves the shifts at 0 and 300 K by 30 and 16 meV, and the slope by 0.06 meV/K.", "A hole couples so strongly that it may well trap itself, which this theory leaves out.", "In VASP's runs for the vibrations, the gap between the wave vectors of the ground state's edges is 4.92 eV before any shift."]}, "run_times": {"this_property": ["Our DFT code, r²SCAN single point (28 atoms, 24 k-points): 10 s on 4 vCPUs (Intel Xeon 6975P-C).", "Our DFT code, r²SCAN single point, 7 runs (28 atoms, 108 k-points): 9 to 20 s each on 16 vCPUs (AMD EPYC), summing to 88 s.", "Our DFT code, r²SCAN DFPT permittivity and Born charges with their ground state (28 atoms, 24 k-points, 96-point k-mesh for the field's response in a reduced basis): 2.9 min on 16 vCPUs (Intel Xeon Platinum 8488C).", "The learned potential PET-OMAD, relaxation, and quasi-harmonic phonons in supercells (28-atom unit cell): 3.9 min on 16 vCPUs (AMD EPYC).", "Our DFT code, r²SCAN single point with band energies, 7 runs (28 atoms, 24 k-points, bands at 56 k-points): 13 to 31 s each on 16 vCPUs, summing to 2.2 min.", "The learned potential PET-MAD, relaxation, and quasi-harmonic phonons in supercells (28-atom unit cell): 4.9 min on 16 vCPUs (AMD EPYC).", "The learned potential PET-OMat, relaxation, and quasi-harmonic phonons in supercells (28-atom unit cell): 3.8 min on 16 vCPUs (AMD EPYC)."]}}